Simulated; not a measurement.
{"formula": "TlCeSn2Br8", "space_group": "P2/m", "property": "relaxed structure and formation energy", "method": {"name": "r²SCAN+U (U = 1 eV on Ce)", "program": "dft", "known_error": "On oxides and halides of Ce and uranium in our tests, it missed measured formation enthalpies by 0.04 eV per atom on average."}, "notes": ["A learned potential took the relaxation's first steps, and DFT finished it. No distortion of lower symmetry was looked for, except any that an order of spins or orbitals brings, so the crystal may be unstable against one.", "The values with spin–orbit coupling rest on a further run, with no atom moved and the spins started along c. All the others leave it out.", "The hull is built from a list of measured and predicted phases of these elements, in the same method. Most of those were relaxed by a learned potential and then loosely by DFT, which in a few left the potential's cell as it was.", "The energies of the metals with a U, and of O₂, F₂ and Cl₂, each have a shift that is fitted to measured formation enthalpies.", "A label such as Br1 counts that element's sites, in the structure's order.", "Our list of phases has no other structure of this formula, so none was compared.", "The electrons with a U may settle in several states, and this is the lowest that a search found in this cell. The moment on Ce is the spin alone, without the orbital moment, which opposes the spin and is usually larger.", "The formation energy isn't corrected for spin–orbit coupling.", "In our tests on UO₂, CeO₂ and CeF₃, the gap in r²SCAN+U was about 1 to 3 eV too narrow (against the measured gaps in Chen and Kaltsoyannis, J. Phys. Chem. C 126, 11426, 2022; Lukens et al., Chemical Science, 2023; and Itoh et al., Journal of Luminescence, 2009).", "r²SCAN+U can choose the wrong magnetic order, or give one to a crystal that really has none."], "caution": "Some of these results are doubtful; see the notes after them.", "structure": {"cell": {"a": 6.883, "b": 9.083, "c": 7.229, "beta": 90.95}, "sites": [["Tl", "1a", 0, 0, 0], ["Ce", "1b", 0, 0.5, 0], ["Sn", "2l", 0.5, 0.2443, 0.5], ["Br", "2m", 0.2708, 0, 0.6299], ["Br", "2n", 0.2412, 0.5, 0.6675], ["Br", "4o", 0.2546, 0.2727, 0.1574]], "relaxed_in": "r²SCAN+U (U = 1 eV on Ce)", "before_relaxation": {"source": "a calculated one from the Alexandria database", "space_group": "P2/m", "cell": {"a": 6.934, "b": 9.175, "c": 7.305, "beta": 90.9}, "sites": [["Tl", "1a", 0, 0, 0], ["Ce", "1b", 0, 0.5, 0], ["Sn", "2l", 0.5, 0.2455, 0.5], ["Br", "2m", 0.2749, 0, 0.633], ["Br", "2n", 0.2473, 0.5, 0.6737], ["Br", "4o", 0.2475, 0.2746, 0.1621]]}}, "values": {"formation_energy_eV_per_atom": -1.284, "energy_above_hull_meV_per_atom": 56, "band_gap_eV": 2.07, "gap_is_direct": true, "least_direct_gap_eV": 2.07, "density_g_per_cm3": 4.49, "volume_Å3_per_atom": 37.66, "magnetic_order": "ferromagnetic", "kind_of_order_is_decided_in_this_method": false, "net_moment_μB_per_formula_unit": 1.0, "band_gap_with_spin_orbit_eV": 2.01, "dimensions_of_bonding": 3, "is_polar": false, "nearest_neighbours_Å": {"Sn–Br": 2.89, "Ce–Br": 2.93, "Tl–Br": 3.23}, "neighbours": {"Tl": "6 Br (4 at 3.23 and 2 at 3.29 Å) [TlBr₆ octahedron, angles 80 to 100°]", "Ce": "6 Br (4 at 2.93 and 2 at 2.94 Å) [CeBr₆ octahedron]", "Sn": "6 Br (2 at 2.89, 2 at 2.99 and 2 at 3.18 Å) [SnBr₆ octahedron, uneven bonds, angles 80 to 97°]", "Br1": "2 Sn at 2.89 Å (100° apart) and 1 Tl at 3.29 Å", "Br2": "1 Ce at 2.94 Å and 2 Sn at 3.18 Å", "Br3": "1 Ce at 2.93 Å, 1 Sn at 2.99 Å and 1 Tl at 3.23 Å"}, "lowest_mixture_of_other_formulas": [{"formula": "SnBr2", "space_group": "Pnma", "share_of_atoms": 0.5, "formation_energy_eV_per_atom": -0.831, "structure_is_from": "the Materials Project"}, {"formula": "Tl2CeBr5", "space_group": "Pnma", "share_of_atoms": 0.333, "formation_energy_eV_per_atom": -1.652, "structure_is_from": "Alexandria"}, {"formula": "CeBr3", "space_group": "P6_3/m", "share_of_atoms": 0.167, "formation_energy_eV_per_atom": -2.246, "structure_is_from": "the Materials Project"}], "energy_above_that_mixture_meV_per_atom": 56}, "notes_on_the_results": {"notes": ["The lowest orders that were compared lie within 1 meV per magnetic atom of each other, so in this method the crystal would order only below about 10 K, if at all, unless other pairs of spins couple more strongly.", "Through its 6 Br, Tl shares edges with 2 Ce, and corners with 8 Sn. Through its 6 Br, Ce shares edges with 2 Tl, and corners with 8 Sn. Through its 6 Br, Sn shares edges with 2 Sn, and corners with 4 Tl and 4 Ce.", "The formation energy is relative to hcp Tl, Ce's fitted energy, grey Sn and solid Br₂.", "The magnetic order is undecided, since the lowest states are too close to rank with confidence.", "Occupations of the f shells' natural orbitals, out of 1 for each spin, with U = 1 eV on Ce: Ce, majority 1.00, 0.03 × 3, 0.01 × 3 and minority 0.02 × 3, 0.01 × 3, 0.00.", "The band gap is direct, at the zone-boundary point k = (0.5, 0.5, −0.5). Both edges of the gap belong to the majority spin. The valence bands are as high at the zone-boundary point k = (0, 0.5, 0.5), to within 0.01 eV. Here k is in the reciprocal axes of the conventional cell."]}, "run_times": {"relaxation_and_ground_state": ["The learned potential PET-MAD, first guess at the structure, which DFT may not use (12 atoms): 10 s on 4 vCPUs (Intel Xeon).", "r²SCAN+U single point, 14 runs: from 34 s (12 atoms, 16 k-points, spin-polarised, light settings) to 3.9 min (12 atoms, 12 k-points, spin-polarised, light settings) on 4 vCPUs (Intel Xeon), summing to 20 min.", "r²SCAN+U search for the lowest filling of the orbitals, 2 runs (12 atoms, 8 k-points, spin-polarised, light settings): 26 s to 1.9 min each on 4 vCPUs (Intel Xeon).", "r²SCAN+U relaxation, 4 runs (spin-polarised): from 1.9 min (12 atoms, 96 k-points, 2 steps) to 5.2 min (12 atoms, 24 k-points, 12 steps) on 16 vCPUs (Intel Xeon), summing to 12 min.", "r²SCAN+U single point with band energies, 3 runs (12 atoms, spin-polarised): from 23 s (16 k-points, bands at 16 k-points) to 93 s (96 k-points, bands at 44 k-points) on 16 vCPUs (Intel Xeon), summing to 2.9 min.", "r²SCAN+U+SOC single point with band energies (12 atoms, 16 k-points, bands at 16 k-points): 1.8 min on 16 vCPUs (Intel Xeon).", "Together these used 5.8 vCPU-hours."]}}